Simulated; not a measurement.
{"formula": "MgZn3S4", "space_group": "I-42m", "property": "point defect", "of": {"defect": "V on Mg's site"}, "method": {"name": "r²SCAN supercell at one k-point, searched from several starting structures in PBEsol, corrected for its size, and set against HSE06's band edges", "program": "VASP 6.6.1, with our DFT code for the band edges and the permittivity, and pydefect 0.10.1 for the correction", "known_error": "Twenty-nine levels of Ti to Cu, nearly all in tetrahedral semiconductors, were 0.2 eV from measured ones on average, but both in gaps of over 3.5 eV were 0.8 too high; formation energies were 0.5 eV off for Schottky and Frenkel pairs, nearly all in halides, and a like calculation of neutral oxygen vacancies was 0.8 eV off."}, "notes": ["Charges from +3 to −3 were calculated, in a supercell of 48 atoms whose images lie 10.2 Å apart. There, at one mean-value k-point, away from Γ, VASP relaxed 38 defect structures with PBEsol, and then, with r²SCAN, the best at each charge that the defect held. A relaxation stops, often at its first step in the second functional, once it is predicted to gain under 4 meV more in the first or 8 meV in the second, and that gain is counted. One that runs out of steps may have up to 50 meV left. The size correction (after Kumagai and Oba) uses a static permittivity of 7.9 to 8.0 by axis.", "The remaining notes are on the crystal's structure and ground state.", "The gap in r²SCAN is typically 20 to 30% too narrow, by our tests."], "caution": "Some of these results are doubtful; see the notes after them.", "structure": {"cell": {"a": 5.459, "c": 10.907}, "sites": [["Mg", "2a", 0, 0, 0], ["Zn", "2b", 0, 0, 0.5], ["Zn", "4d", 0, 0.5, 0.25], ["S", "8i", 0.2423, 0.2423, 0.3718]], "relaxed_in": "r²SCAN", "starting_structure": "a calculated one from the Alexandria database"}, "values": {"host_band_gap_eV": 3.62, "stable_charges": [2, 1, 0], "transition_levels": [{"charges": "+2/+1", "above_valence_band_eV": 0.19, "below_conduction_band_eV": 3.43}, {"charges": "+1/0", "above_valence_band_eV": 2.12, "below_conduction_band_eV": 1.49}], "formation_energy_with_fermi_level_at_valence_band_top_eV": {"+3": -0.96, "+2": -1.1, "+1": -0.92, "0": 1.21, "-1": 5.02}, "formation_energy_with_fermi_level_in_mid_gap_eV": 0.89, "growth_for_these_energies": {"favours_the_defect": "most", "chemical_potentials_from_elements_at_0_K_eV": {"V": -0.68, "Mg": -1.39}, "in_equilibrium_with": ["the phases into which the crystal would decompose, in its place", "solid MgS from the Materials Project", "solid VS from the Materials Project"]}, "unpaired_electrons": {"+2": 1, "+1": 2, "0": 3}, "capture_of_a_carrier": {"charge_before": 0, "captures": "hole", "zero_phonon_line_eV": 2.12, "relaxation_energy_eV": 0.55, "mean_phonon_energy_meV": 33, "huang_rhys_factor": 16.7, "classical_barrier_to_nonradiative_capture_eV": 1.14, "emission_peak_if_radiative_eV": 1.58, "emission_width_at_300_K_eV": 0.42}}, "ground_state": {"method": "r²SCAN", "program": "our DFT code", "energy_above_hull_meV_per_atom": 17, "magnetic_order": "none"}, "notes_on_the_results": {"notes": ["Aligned by the mean electrostatic potential, HSE06's valence-band top lies 0.46 eV below r²SCAN's, and its conduction-band bottom 0.16 eV above r²SCAN's, whose gap is 3.00 eV with the supercell's settings. Unless it is said below, a deep level stays put while those edges move, so its depth changes by that edge's shift.", "No negative state was found to be stable in the gap (though the crossing (0/−1) lies only 0.20 eV inside the conduction band).", "At a charge of +2, with one unpaired electron and 82% of the atoms' spin on one V, it has 4 S at 2.26 Å, where Mg had 4 S at 2.43 Å. At a charge of +1, with two unpaired electrons and 91% of the atoms' spin on one V, it has 4 S at 2.35 Å, where Mg had 4 S at 2.43 Å. At a charge of 0, with three unpaired electrons and 94% of the atoms' spin on one V, it has 4 S at 2.44 Å, where Mg had 4 S at 2.43 Å.", "These energies put the crystal 17 meV per atom above its competing phases of other formulas, which is within the functional's error, so it is taken as level with them, which narrows the chemical potentials' range or fixes them.", "At a charge of 0 the defect can capture a hole from the valence-band top, which frees 2.12 eV. The atoms then move, by 2.4 amu^½ Å in mass-weighted distance, and give 0.55 eV to phonons, so the emission peaks at 1.58 eV. Of that relaxation, 0.16 eV is the correction for the cell's size, mostly for the ions' polarisation beyond it. The motion and its forces are only those within the cell. By the forces that set off that motion, the phonons' mean energy is 33 meV, and so the Huang–Rhys factor is 17. That makes the band 0.31 eV wide at half its height in the cold, and 0.42 eV at 300 K. The two states' parabolas cross 1.1 eV up, which is the classical barrier to capture without light. Any error in HSE06's gap passes into these energies. Stiff modes rule the phonons' mean energy, so the Huang–Rhys factor is a lower bound. This isn't the light of a transition within V's own d or f shells, which wasn't calculated. In our tests in GaN, this method's emission peaks were 0.15 to 0.9 eV too low.", "Where V has a partly filled d or f shell, its levels are less sure, since r²SCAN misplaces such a shell. That near the valence-band top, and at so high a charge, (+2/+1) may not lie in the gap at all, given the error of the correction for the cell's size.", "With the Fermi level at the valence-band top, the formation energy is 9.71 eV at a charge of −2 and 14.37 eV at −3. By these runs those charges are never stable, and in a larger cell the defect may not keep them.", "With the Fermi level less than 0.92 eV above the valence-band top its energy is below zero, so it would form until it had pushed the Fermi level back.", "At a charge of +3, where it isn't stable, the last carriers may be the band's own, which only so small a cell holds near the defect. The size correction reaches 1.9 eV, so the energy at a charge of +3 is less sure. The level (+2/+1) lies inside r²SCAN's own valence band, and would leave the gap if it moved with that edge to HSE06's. Only the nearest neighbours are listed, so longer bonds may be left out. HSE06 often makes so wide a gap too narrow, by a few tenths of an eV or, in the widest, by over 2 eV, so levels may lie further from one edge or both than is given, and one just inside the true gap may be missed. The edges' error also passes into the formation energies of charged states, and of those with a shallow or localised carrier."]}, "run_times": {"this_property": ["Our DFT code, r²SCAN single point (8 atoms, 75 k-points): 7 s on 4 vCPUs (AMD EPYC).", "Our DFT code, HSE06 single point (8 atoms, 75 k-points): 20 s on 16 vCPUs (AMD EPYC).", "Our DFT code, r²SCAN single point with band energies (8 atoms, 147 k-points, bands at 4 k-points): 10 s on 4 vCPUs (AMD EPYC).", "Our DFT code, r²SCAN DFPT Γ-point phonons, permittivity and Born charges with their ground state (8 atoms, 5×5×5 k-mesh, further k-points of its own for the field's response): 21 s on 16 vCPUs (AMD EPYC).", "pydefect, finite-size charge corrections, 42 runs: 2 to 3 s each on 4 vCPUs, summing to 93 s.", "Its runs, timed or not, include those on the perfect crystal, and any on an element, but not those behind its hull of competing phases."]}}